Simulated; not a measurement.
{"formula": "Sr2LaV3O9", "space_group": "C2/m", "property": "dielectric response", "method": {"name": "r²SCAN+U (U = 1 eV on V) finite displacements for the vibrations and the Born charges, by forces and Berry phases, and HSE06 perturbation theory for the electronic permittivity, at 0 K, in its magnetic order", "program": "dft", "known_error": "In our tests of this method on magnetic insulators in which HSE06 gave a value, most of them with a U, the electronic permittivity was typically 5% from the measured one (12 crystals, whose mean errors reached 10%), and the static one typically 7% (15, many measured at room temperature, whose mean errors reached 21%)."}, "notes": ["Perturbation theory here doesn't take r²SCAN with spin, so the electronic permittivity is HSE06's, on the same structure.", "The indices and the reflectance, at normal incidence, hold well below the gap and above the vibrations, and the polarisability is by Clausius and Mossotti's relation. A single permittivity is a mean over directions, and the single index and the reflectance follow from the mean electronic permittivity. The principal indices are listed lowest first, and the birefringence is their spread.", "Tensors have x along a and y in the plane of a and b, and a Born tensor is that of the atom at its site's listed position, with a row for each direction of the field. An element's sites are numbered in the structure's order.", "The listed frequencies are harmonic, at Γ and transverse, with each degenerate set given once, and a negative one is imaginary. Stability away from Γ wasn't calculated.", "The remaining notes are on the crystal's structure and ground state.", "In our tests on oxides, the gap in r²SCAN with a U missed measured ones by 0.5 eV on average, and was about as often too wide as too narrow.", "r²SCAN+U can choose the wrong magnetic order, or give one to a crystal that really has none.", "With a U, an order of the d orbitals can distort a crystal far more than it really does."], "caution": "Some of these results are doubtful; see the notes after them.", "structure": {"cell": {"a": 9.416, "b": 5.525, "c": 6.722, "beta": 91.05}, "sites": [["Sr", "4i", 0.3333, 0, 0.3314], ["La", "2a", 0, 0, 0], ["V", "2c", 0, 0, 0.5], ["V", "4i", 0.3329, 0, 0.8275], ["O", "2b", 0, 0.5, 0], ["O", "4e", 0.25, 0.25, 0], ["O", "4i", 0.1754, 0, 0.67], ["O", "8j", 0.0761, 0.2457, 0.3239]], "relaxed_in": "r²SCAN+U (U = 1 eV on V)", "starting_structure": "a guess, made by putting other elements into another crystal's structure, and relaxing or resizing it with learned potentials"}, "values": {"static_permittivity": null, "electronic_permittivity": 6.33, "ionic_permittivity": null, "refractive_index": 2.52, "principal_refractive_indices": [2.42, 2.43, 2.69], "birefringence": 0.27, "reflectance_below_the_gap": 0.186, "electronic_polarisability_Å3_per_formula_unit": 26.7, "static_permittivity_tensor": null, "electronic_permittivity_tensor": [[6.79, 0, 0.65], [0, 5.9, 0], [0.65, 0, 6.3]], "born_charges_e": [{"site": "Sr", "mean": 2.55, "tensor": [[2.61, 0, -0.01], [0, 2.55, 0], [0, 0, 2.51]]}, {"site": "La", "mean": 4.57, "tensor": [[4.61, 0, 0.3], [0, 4.43, 0], [0.13, 0, 4.66]]}, {"site": "V1", "mean": 2.26, "tensor": [[0.81, 0, -2.77], [0, 3.88, 0], [-2.83, 0, 2.09]]}, {"site": "V2", "mean": 6.98, "tensor": [[7.93, 0, 1.41], [0, 6.33, 0], [0.76, 0, 6.68]]}, {"site": "O1", "mean": -4.06, "tensor": [[-4.86, 0, -1.87], [0, -2.68, 0], [-3.5, 0, -4.64]]}, {"site": "O2", "mean": -3.2, "tensor": [[-2.57, 0.01, -0.15], [0.84, -3.44, -1.36], [1.12, -2.18, -3.59]]}, {"site": "O3", "mean": -2.28, "tensor": [[-3.38, 0, -0.95], [0, -1.66, 0], [0.08, 0, -1.8]]}, {"site": "O4", "mean": -2.72, "tensor": [[-2.43, -1.21, 0.94], [-1.07, -3.3, 0.86], [0.57, 0.56, -2.43]]}], "infrared_active_frequencies_cm-1": [-46, 71, 95, 100, 106, 121, 138, 145, 152, 259, 266, 285, 299, 326, 329, 339, 348, 354, 398, 424, 449, 526, 557, 564, 575, 628, 737], "permittivity_that_each_adds": null, "other_optical_frequencies_cm-1": [114, 118, 130, 152, 153, 161, 332, 347, 354, 417, 418, 472, 568, 644, 696], "highest_polar_longitudinal_frequency_cm-1": 824}, "ground_state": {"method": "r²SCAN+U", "program": "dft", "energy_above_hull_meV_per_atom": 8, "magnetic_order": "antiferromagnetic"}, "notes_on_the_results": {"notes": ["The static permittivity is too unsure to count as a result. A vibration at Γ is imaginary, at 46i cm⁻¹, so in r²SCAN+U the crystal would distort, unless zero-point motion or heat holds it. The ions' response holds only at a minimum. Moving the atoms along the vibration at 46i cm⁻¹ would lower the space group to C2. From the electrons and the real vibrations alone, the static permittivity would be 43.2 along b, and from 35.0 to 83.8 in the plane of a and c, with a mean of 54.0. That leaves out a polar vibration that came out imaginary or at zero, so a real crystal's value may be far higher for a field along that vibration's dipole.", "The lowest optical vibration's kinetic energy is 99% O, and the highest one's 99% O.", "By site, the lowest vibration's kinetic energy is 56% O2, 21% O1 and 15% O4.", "Where the gap without exact exchange is narrow or closed, as it is here, HSE06's electronic permittivity can be far off.", "The structure's symmetry forbids piezoelectricity.", "For comparison, the crystal was relaxed again and calculated wholly in PBEsol, with a U of 2.4 eV on V. Its volume there is 1.5% smaller. Its gap on the k-mesh is then 0.31 eV. That gives a mean electronic permittivity of 11.51 and no firm static one, with the lowest vibration at 75i cm⁻¹. That relaxation, and any run in PBEsol with phonons or Berry phases, count in this record's times, but not in its values.", "The remaining notes are on the crystal's structure and ground state.", "The crystal's relaxation began in space group P-3m1 with 15 atoms in the primitive cell, and didn't keep that symmetry."]}, "run_times": {"this_property": ["r²SCAN+U finite-difference Γ-point phonons with their ground state (30 atoms, 120 k-points, spin-polarised): 34 min on 16 vCPUs (AMD EPYC).", "r²SCAN+U single point with Berry-phase polarisation, 28 runs (30 atoms, 147 k-points, spin-polarised): 33 s to 3.9 min each on 16 vCPUs, summing to 58 min.", "HSE06 single point (30 atoms, 24 k-points, spin-polarised): 20 min on 16 vCPUs (Intel Xeon).", "HSE06 DFPT permittivity and Born charges with their ground state (30 atoms, 24 k-points, spin-polarised): 94 min on 32 vCPUs (Intel Xeon).", "PBEsol+U single point, 4 runs (30 atoms, 32 k-points, spin-polarised): 19 to 86 s each on 4 vCPUs, summing to 3.5 min.", "PBEsol+U single point (30 atoms, 128 k-points, spin-polarised): 51 s on 16 vCPUs (Intel Xeon).", "PBEsol+U search for the lowest filling of the orbitals (30 atoms, 9 k-points, spin-polarised, light settings): 5.6 min on 4 vCPUs (Intel Xeon).", "PBEsol+U relaxation, 2 runs (30 atoms, spin-polarised): 16 s (120 k-points, 2 steps) and 24 s (54 k-points, 10 steps) on 16 vCPUs (AMD EPYC).", "PBEsol+U single point with band energies, 2 runs (30 atoms, 120 k-points, spin-polarised): 23 s (bands at 67 k-points) and 61 s (bands at 99 k-points) on 16 vCPUs.", "PBEsol+U DFPT Γ-point phonons, permittivity and Born charges with their ground state (30 atoms, 120 k-points, further k-points of its own for the field's response, spin-polarised): 14 min on 16 vCPUs (Intel Xeon).", "Together these used 85 vCPU-hours."]}}